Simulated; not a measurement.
{"formula": "KBi(C2O4)2·5H2O", "space_group": "Fdd2", "property": "Bader charges", "method": {"name": "r²SCAN+rVV10, with Bader's analysis of the density", "program": "our DFT code", "known_error": "In our tests on over 100 crystals, our DFT code's and VASP's mean charges of an element differed by 0.01 e in the median, and by about 0.3 e at most, in perchlorates, where our DFT code's match a calculation with all the electrons."}, "notes": ["A Bader charge is not an oxidation state: in a salt it's usually smaller, and in an alloy it also counts how the atoms share the space.", "Our own script averages the atoms' charges, and gives any maximum of the density on a bond between two like atoms of a non-metal or metalloid to those atoms.", "The values leave out spin–orbit coupling.", "The remaining notes are on the crystal's structure and ground state.", "Without spin–orbit coupling, a wide gap in r²SCAN+rVV10 of an oxide of Bi is typically within about 10% of the measured edge of absorption."], "structure": {"cell": {"a": 8.681, "b": 16.97, "c": 16.152}, "sites": [["K", "8a", 0, 0, 0.0026], ["Bi", "8a", 0, 0, 0.4935], ["H", "16b", 0.0686, 0.1156, 0.1438], ["H", "16b", 0.0129, 0.3773, 0.3631], ["H", "16b", 0.0648, 0.2208, 0.0457], ["H", "16b", 0.0888, 0.2264, 0.9523], ["H", "16b", 0.091, 0.4964, 0.711], ["C", "16b", 0.0399, 0.1294, 0.641], ["C", "16b", 0.0454, 0.3688, 0.8547], ["O", "8a", 0, 0, 0.1753], ["O", "16b", 0.0203, 0.1807, 0.6954], ["O", "16b", 0.0266, 0.3169, 0.8004], ["O", "16b", 0.0385, 0.2538, 0.9976], ["O", "16b", 0.0593, 0.0877, 0.3822], ["O", "16b", 0.0646, 0.4153, 0.1136], ["O", "16b", 0.1097, 0.4047, 0.3727]], "relaxed_in": "r²SCAN+rVV10", "starting_structure": "a calculated one from the Materials Project"}, "values": {"mean_charges_e": {"K": 0.89, "Bi": 2.13, "H": 0.62, "C": 1.75, "O": -1.25}, "mean_basin_volumes_Å3": {"K": 19.8, "Bi": 16.4, "H": 2.0, "C": 4.8, "O": 17.1}}, "ground_state": {"method": "r²SCAN+rVV10", "program": "our DFT code", "energy_above_hull_meV_per_atom": 33, "magnetic_order": "none"}, "run_times": {"this_property": ["Our DFT code, r²SCAN+rVV10 single point with Bader charges (58 atoms, 96 k-points): 64 s on 16 vCPUs (AMD EPYC)."]}}